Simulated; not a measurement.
{"formula": "La4RhIrSe2", "space_group": "P2/m", "property": "electric field gradients and quadrupole couplings", "method": {"name": "r²SCAN+rVV10", "program": "dft", "known_error": "These runs use's own PAW data, which differ from the ground state's."}, "notes": ["The gradients are for atoms at rest. Vzz is the tensor's principal value of largest size. A coupling is the size of eQVzz/h, for the isotope's tabulated quadrupole moment Q (Stone, IAEA, INDC(NDS)-0833, 2021). A site's number counts its element's sites in the structure's order.", "Spin–orbit coupling is left out, which can move the gradients at and beside Ir. In our tests it moved some heavy elements' by next to nothing, and Bi's in Bi₂Se₃ by over half."], "caution": "Some of these results are doubtful; see the notes after them.", "structure": {"cell": {"a": 7.217, "b": 4.164, "c": 7.676, "beta": 108.14}, "sites": [["La", "2m", 0.2588, 0, 0.7748], ["La", "2n", 0.2434, 0.5, 0.2253], ["Rh", "1a", 0, 0, 0], ["Ir", "1e", 0.5, 0.5, 0], ["Se", "1f", 0, 0.5, 0.5], ["Se", "1g", 0.5, 0, 0.5]], "relaxed_in": "r²SCAN+rVV10", "starting_structure": "a calculated one from the Alexandria database"}, "values": {"sites": {"La1": {"Vzz_1e21_V_per_m2": -3.72, "asymmetry": 0.12, "isotope": "139La", "quadrupole_coupling_size_MHz": 18.5, "highest_NQR_line_MHz": 3.97}, "La2": {"Vzz_1e21_V_per_m2": -3.6, "asymmetry": 0.18, "isotope": "139La", "quadrupole_coupling_size_MHz": 17.9, "highest_NQR_line_MHz": 3.83}, "Rh": {"Vzz_1e21_V_per_m2": -3.55, "asymmetry": 0.03}, "Ir": {"Vzz_1e21_V_per_m2": -12.4, "asymmetry": 0.21, "Vzz_axis": "at 60° to its shortest bond (to La)", "isotope": "191Ir", "quadrupole_coupling_size_MHz": 244, "highest_NQR_line_MHz": 123}, "Se1": {"Vzz_1e21_V_per_m2": 1.71, "asymmetry": 0.12}, "Se2": {"Vzz_1e21_V_per_m2": 1.75, "asymmetry": 0.09}}}, "ground_state": {"method": "r²SCAN+rVV10", "program": "dft", "energy_above_hull_meV_per_atom": 55, "magnetic_order": "none"}, "notes_on_the_results": {"notes": ["By Löwdin's projections in the DFT code, Ir's d orbitals hold 8.21 electrons, and dxy + dx²−y² − (dxz + dyz)/2 − dz² is 0.00, with z along the axis of Vzz. These counts move charge from anions to cations, so they compare only between sites with like neighbours, and to about 0.03 electron. A positive imbalance makes Vzz more positive, but uneven p orbitals, which aren't counted, often outweigh it.", "The gradient at Ir is less sure than the known error says.", "At La1, La2, Rh, Se1 and Se2, a coarser mesh of k-points may change the gradient by up to a quarter, or by 0.04 × 10²¹ V/m² where it is small."]}, "run_times": {"this_property": ["r²SCAN+rVV10 single point with electric field gradients (8 atoms, 1,760 k-points): 58 s on 16 vCPUs (Intel Xeon).", "r²SCAN+rVV10 single point with electric field gradients on a coarser k-mesh as a check (8 atoms, 864 k-points): 48 s on 4 vCPUs (Intel Xeon).", "r²SCAN+rVV10 single point (8 atoms, 384 k-points): 29 s on 16 vCPUs (AMD EPYC).", "Together these used 26 vCPU-minutes."]}}